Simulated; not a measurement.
{"formula": "Lu2NiMnO6", "space_group": "P2_1/c", "property": "orbital make-up of the electronic states", "method": {"name": "r²SCAN+U (U = 2.4 eV on Ni and 1.7 eV on Mn), with Löwdin's projections of the states", "program": "our DFT code", "known_error": "In our tests on eleven compounds of Cr to Ni, VASP's U, which acts on other orbitals than our DFT code's, gave the d states 1 to 9 points more of the valence edge, in one made the lowest empty state another band's, and moved the d states' centre up by up to 0.4 eV and the anion's p down by up to 0.6 in the five where those were compared, while another choice of orbitals often changes a share by 10 to 60% of itself."}, "notes": ["Our DFT code projects the states on free atoms' orbitals, made orthogonal by Löwdin's method, and our own script averages over energy, so counts and shares are approximate.", "A shell's centre is the mean energy of the middle 80% of its filled states, over all its element's atoms, and its marks are the means around their 10% and 90% points. Its count includes its share of the bonds, so a formally empty shell has one too.", "What a shell has below the lowest energy that is counted, as in the 2s bands of N, O and F, is left out, so its count can be short.", "Energies are from the valence-band top, and states are counted down to −12 eV. A shell may have gaps between its marks, so its centre is a mean and needn't be a level. Weight in a distant band can pull a mark far out, and the centre too.", "The U lowers the filled states of the shell that it acts on and raises the empty ones, so these figures depend on its size.", "The shares of the highest filled and the lowest empty state are means over any states that are degenerate with them. Those within 0.3 eV can differ, since a flatter band nearby can outweigh that state.", "The rest of the states lies in shells that aren't named, such as most elements' outer s, or in no orbital, as between the atoms. Most metals' empty p shells aren't projected on, so their neighbours' counts and shares take in part of that weight.", "The d shell of Lu is wide enough to take in part of the neighbours' states, so its weight in the filled states can be too high.", "r²SCAN puts Lu's filled 4f levels too high, so their centre is too shallow.", "These states are calculated without spin–orbit coupling, which would split Lu 4f.", "The remaining notes are on the crystal's structure and ground state.", "In our tests on oxides, the gap in r²SCAN with a U missed measured ones by 0.5 eV on average, and was about as often too wide as too narrow.", "r²SCAN+U can choose the wrong magnetic order, or give one to a crystal that really has none."], "values": {"filled_shells": {"Lu 5d": {"electrons_per_atom": 1.2, "centre_eV": -3.39, "lower_mark_eV": -5.5, "upper_mark_eV": -1.2}, "Lu 4f": {"electrons_per_atom": 14.0, "centre_eV": -2.19, "lower_mark_eV": -2.6, "upper_mark_eV": -1.7}, "Ni 3d": {"electrons_per_atom": 8.2, "centre_eV": -2.75, "lower_mark_eV": -5.3, "upper_mark_eV": -0.7}, "Mn 3d": {"electrons_per_atom": 4.8, "centre_eV": -4.01, "lower_mark_eV": -5.9, "upper_mark_eV": -1.3}, "O 2p": {"electrons_per_atom": 5.0, "centre_eV": -2.78, "lower_mark_eV": -5.2, "upper_mark_eV": -0.7}}, "shares_within_0.3_eV_of_the_valence_band_top_percent": {"O 2p": 70, "Ni 3d": 19, "Mn 3d": 4, "Lu 4f": 2, "Lu 5d": 2, "the rest": 3}, "shares_within_0.3_eV_of_the_conduction_band_bottom_percent": {"Mn 3d": 49, "O 2p": 37, "Lu 5d": 4, "Ni 3d": 1, "the rest": 9}, "shares_of_the_highest_filled_state_percent": {"O 2p": 72, "Ni 3d": 23, "Lu 4f": 2, "Lu 5d": 1, "the rest": 2}, "shares_of_the_lowest_empty_state_percent": {"Mn 3d": 50, "O 2p": 34, "Lu 5d": 4, "Ni 3d": 1, "the rest": 11}, "other_spins_edge_below_the_valence_band_top_eV": 0.37, "other_spins_edge_above_the_conduction_band_bottom_eV": 0.78, "top_and_bottom_have_opposite_spins": false}, "structure": {"cell": {"a": 5.146, "b": 5.508, "c": 8.991, "beta": 124.28}, "sites": [["Lu", "4e", 0.2266, 0.075, 0.7485], ["Ni", "2a", 0, 0, 0], ["Mn", "2d", 0.5, 0, 0.5], ["O", "4e", 0.1429, 0.1843, 0.4443], ["O", "4e", 0.26, 0.7053, 0.4381], ["O", "4e", 0.3763, 0.0422, 0.2585]], "relaxed_in": "r²SCAN+U (U = 2.4 eV on Ni and 1.7 eV on Mn)", "starting_structure": "a calculated one from the Open Quantum Materials Database"}, "ground_state": {"method": "r²SCAN+U", "program": "our DFT code", "energy_above_hull_meV_per_atom": 0, "magnetic_order": "ferromagnetic"}, "run_times": {"this_property": ["Our DFT code, r²SCAN+U single point with density of states (20 atoms, 100 k-points, 880-point k-mesh for the density of states, spin-polarised): 2.5 min on 16 vCPUs (AMD EPYC)."]}}